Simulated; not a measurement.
{"formula": "MgZr2C", "space_group": "R-3m", "property": "optical response and colour of a metal", "method": {"name": "r²SCAN", "program": "dft", "known_error": "In our tests on 21 metals, its reflectance near 633 nm missed the measured one by 4 percentage points in the median, but by 19 to 28 in copper, TiN and AuAl₂, and in an earlier test by 38 in VN."}, "notes": ["The spectrum is that of independent particles, without local fields or spin–orbit coupling. The free electrons' damping isn't calculated, but taken as 0.1 eV. The transitions between bands are smeared by 0.1 eV, and their lifetimes, which would smooth peaks and dips, are left out.", "A reflectance is a flat surface's at normal incidence, and the colour is that of its mirror reflection in daylight. They and ε are means over polarisations. The film is free-standing and has that mean ε, and the sunlight is AM1.5G. The sphere is far smaller than the wavelength, and a value for a range is a mean over photon energy.", "The lowest plasmon is taken as the first energy at which ε₁ rises through zero with an ε₂ under 2, or under 5 if that zero is sharp. The strongest peak of energy loss can lie far higher. Over 8 eV ε₁ often grazes zero, so the plasmon can be many eV wide, and another zero could have counted. Its energy hasn't been tested against measurement."], "structure": {"cell": {"a": 3.326, "c": 23.624}, "sites": [["Mg", "3a", 0, 0, 0], ["Zr", "6c", 0, 0, 0.2195], ["C", "3b", 0, 0, 0.5]], "relaxed_in": "r²SCAN", "starting_structure": "a calculated one from the Alexandria database"}, "values": {"unscreened_plasma_energy_of_free_electrons_eV": 3.12, "least_unscreened_plasma_energy_over_polarisations_eV": 2.41, "polarisation_of_plasmon_and_onset": "across c", "lowest_plasmon_eV": 15.46, "interband_onset_eV": null, "reflectance_percent": {"450 nm": 41, "550 nm": 54, "633 nm": 54, "650 nm": 55}, "permittivity_at_633_nm": {"ε1": -1.7, "ε2": 19}, "interband_ε2": {"0.5 eV": 20, "0.75 eV": 33, "1 eV": 44, "1.25 eV": 23, "1.5 eV": 21, "2 eV": 19, "3 eV": 10, "5 eV": 7.8}, "plasmonic_quality_−ε1/ε2_at_633_nm": 0.09, "colour_CIELAB": {"L*": 78, "a*": -4, "b*": 10, "C*": 11}, "sunlight_absorbed_by_an_opaque_piece_percent": 46, "daylight_through_a_10_nm_film_percent": 27, "width_of_hyperbolic_range_eV": 0.0, "absorption_of_a_small_sphere_in_water_um2_per_um3": {"400 to 700 nm": 19, "700 to 1350 nm": 5.3}, "mean_interband_ε2_from_800_to_2500_nm": 29}, "ground_state": {"method": "r²SCAN", "program": "dft", "energy_above_hull_meV_per_atom": 0, "magnetic_order": "none"}, "notes_on_the_results": {"notes": ["The free electrons' plasma energy is 3.12 eV (3.4 across c and 2.4 along c). The plasmon is given for light polarised across c, where the crystal conducts best. That polarisation's ε₁ first rises through zero at 0.52 eV, but with an ε₂ of 33 that is too damped to count as a plasmon. The lowest zero that is sharp, or has little loss, is the plasmon at 15.46 eV. By axis, the lowest plasmons are: none under 8 eV (a zero at 0.52 eV is too damped) across c and 6.75 eV (a zero at 0.40 eV is too damped) along c.", "Up to 8 eV, the mean ε₂ of the transitions between bands has local peaks of 50 at 0.9 eV, 9.4 at 5.4 eV and 7.0 at 7.1 eV. For light polarised across c, the ε₂ of the transitions between bands is already over 1 at 0.3 eV, the lowest energy that is looked at, so no onset is given. A clear window, in which it stays under 1 just above the plasmon, is looked for only where the plasmon lies under 5 eV.", "At 633 nm, by axis, ε is 0.12 + 16i across c and −5.4 + 25i along c. Depending on the polarisation, it reflects 50% across c and 62% along c, a contrast of 11 points by the unrounded values.", "Between 0.5 and 5 eV, a small sphere of it in water absorbs with its most prominent peak at 4.36 eV, where its cross-section for each volume is 56 μm² per μm³ and ε is −0.04 + 5.1i for the polarisation that absorbs most. The sphere's plasmon needs ε₁ near −3.5 and a small ε₂.", "From 4.81 eV to 5.78 eV, ε₁ is negative for one polarisation and positive for another, and that is the widest of several such stretches. But to count as hyperbolic it has to be larger in size than ε₂ in both, and no such range is 0.05 eV wide. Within that stretch it comes nearest at 5.38 eV, where ε is −3.1 + 9.4i across c and 3.0 + 9.2i along c."]}, "run_times": {"this_property": ["r²SCAN single point with independent-particle optics (4 atoms, 1,024 k-points, 53 bands, k·p interpolation between the k-points): 37 s on 4 vCPUs (Intel Xeon)."]}}